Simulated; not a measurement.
{"formula": "CuCrF5", "space_group": "C2/c", "property": "effective masses", "method": {"name": "r²SCAN+U without spin–orbit coupling or phonons, as the bare bands' conductivity masses, averaged over each edge's carriers at 300 K", "program": "The DFT code and BoltzTraP2 26.3.1"}, "notes": ["A carrier's mass is the harmonic mean over directions.", "The distance to the next band is the least at one k-point, among the states within 0.1 eV of the edge.", "The moments are held in their order, which a real crystal may have lost at 300 K. Another order, even of nearly the same energy, can halve or double a heavy mass.", "Values are capped at 50 mₑ. A heavier mass is only rough, and the interpolation's noise can make it far too light.", "These masses can depend strongly on the U, and with the same U two codes differed by a quarter in one of our tests. Real carriers in such a crystal may hop as small polarons, which are left out.", "The remaining notes are on the crystal's structure and ground state.", "r²SCAN+U can choose the wrong magnetic order, or give one to a crystal that really has none."], "caution": "Some of these results are doubtful; see the notes after them.", "values": {"electron_mass_mₑ": 2.8, "electron_masses_by_direction_mₑ": {"normal to the bc plane": 1.8, "along c": 3.8, "along b": 4.1}, "electron_density_of_states_mass_mₑ": 2.7, "effective_density_of_conduction_states_at_300_K_per_cm3": 1.1e+20, "distance_to_the_next_conduction_band_of_its_spin_eV": 0.26, "hole_mass_mₑ": 4.5, "hole_masses_by_direction_mₑ": {"along c": 2.8, "along b": 3.2, "normal to the bc plane": "over 50"}, "hole_density_of_states_mass_mₑ": 6.6, "effective_density_of_valence_states_at_300_K_per_cm3": 4.3e+20, "distance_to_the_next_valence_band_of_its_spin_eV": 0.26}, "structure": {"cell": {"a": 8.289, "b": 6.191, "c": 7.346, "beta": 116.18}, "sites": [["Cu", "4e", 0, 0.4733, 0.25], ["Cr", "4a", 0, 0, 0], ["F", "4e", 0, 0.0939, 0.25], ["F", "8f", 0.0253, 0.2983, 0.9654], ["F", "8f", 0.253, 0.0445, 0.6377]], "relaxed_in": "r²SCAN+U (U = 1 eV on Cr)", "starting_structure": "a calculated one from the Open Quantum Materials Database"}, "ground_state": {"method": "r²SCAN+U", "program": "dft", "energy_above_hull_meV_per_atom": 58, "magnetic_order": "antiferromagnetic"}, "notes_on_the_results": {"notes": ["Holes: 2.79 mₑ along c, 3.23 along b and 17000 normal to the bc plane, with a harmonic mean of 4.49. Their density-of-states mass, with all bands and valleys, is 6.61 mₑ. At the edge's own wavevector, the next band of its spin lies 0.42 eV lower. Among the states within 0.1 eV of the edge, that vertical distance falls to about 0.26 eV.", "The gap of these bands, 0.87 eV, is well under HSE06's, 3.77, but HSE06 can overstate the gaps of such compounds, so either may be the nearer.", "The magnetic cell is twice as large as the crystal's primitive cell. That folds the bands, so the next band can be the same one, brought from another wavevector.", "The remaining notes are on the crystal's structure and ground state.", "The crystal has moments on Cu, which has no U, and in our tests on such compounds the gap in r²SCAN+U was typically a third of HSE06's."], "on_the_method": {"known_error": "We have no test on magnets or on bands as narrow as its holes', whose masses depend strongly on the functional and the U, and whose real carriers often hop as small polarons."}}, "run_times": {"this_property": ["r²SCAN+U single point with band energies, 5 runs (28 atoms, 120 k-points, spin-polarised): from 24 s (bands at 53 k-points) to 75 s (bands at 320 k-points) on 16 vCPUs (AMD EPYC), summing to 4.2 min.", "BoltzTraP2, band interpolation and Boltzmann transport (28 atoms, 14 bands, 418 irreducible k-points): 8 s on 4 vCPUs (AMD EPYC).", "Together these used 68 vCPU-minutes."]}}